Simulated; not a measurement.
{"material": "amorphous Hf₇₈Zr₂₂ oxide", "nominal_atomic_percent": {"Hf": 26.0, "O": 66.67, "Zr": 7.33}, "how_its_cells_were_made": "The learned potential PET-MAD-S 1.6 cooled 6 melts of about 100 atoms (starting temperature 4100 to 4400 K) at 91 to 290 K/ps, with its pressure corrected to DFT's, to 45% of their starting temperature, and then to 300 K in a few ps. VASP, in r²SCAN+rVV10 without spin, then relaxed each glass's atoms and volume at 0 K. Springs kept the hot anions from pairing. So fast a quench leaves more disorder than a real glass has, and the composition may really crystallise or unmix.", "cell": "Number 2 of 6. One cell's values scatter about the glass's.", "atoms_in_the_cell": {"Hf": 26, "O": 68, "Zr": 8}, "structure": {"method": "A learned potential's quench, last relaxed in r²SCAN+rVV10 by our DFT code.", "cubic_cell_side_angstrom": 10.711, "positions_angstrom": {"Hf": [[6.63, 9.94, 7.19], [2.41, 1.9, 4.88], [6.6, 7.43, 4.17], [9.67, 0.81, 4.25], [7.04, 10.14, 2.18], [10.62, 1.37, 7.86], [8.85, 3.21, 10.02], [1.8, 8.61, 10.08], [3.45, 0.06, 7.29], [3.81, 9.2, 4.39], [9.24, 9.96, 10.07], [4.1, 2.07, 2.14], [8.32, 6.79, 6.8], [9.83, 8.21, 3.88], [4.34, 4.59, 4.12], [2.48, 3.62, 7.62], [3.17, 5.17, 10.57], [9.46, 6.54, 0.71], [6.09, 1.33, 4.71], [4.5, 10.26, 10.05], [4.26, 7.93, 1.51], [5.66, 5.19, 7.88], [5.37, 2.65, 9.79], [3.19, 6.82, 6.46], [0.29, 6.15, 8.56], [6.41, 7.7, 10.04]], "O": [[4.24, 6.6, 8.02], [9.4, 4.0, 5.3], [8.45, 0.0, 1.01], [2.55, 5.72, 4.47], [8.21, 5.24, 1.77], [6.76, 3.37, 8.38], [2.67, 10.19, 9.04], [1.71, 4.73, 1.24], [5.38, 8.84, 3.12], [10.28, 3.0, 0.57], [3.02, 0.24, 3.59], [2.74, 8.9, 6.12], [0.49, 9.83, 0.35], [4.97, 9.41, 8.05], [0.18, 7.36, 10.2], [9.78, 7.83, 7.7], [10.65, 7.22, 2.26], [4.82, 1.21, 0.43], [4.68, 7.41, 5.09], [1.44, 0.34, 6.43], [4.34, 4.81, 6.18], [6.27, 5.51, 3.7], [7.12, 3.02, 4.76], [3.1, 9.68, 0.89], [10.64, 10.1, 8.41], [7.54, 9.54, 8.9], [5.46, 3.53, 2.63], [5.97, 9.48, 0.55], [3.39, 1.98, 6.72], [0.49, 7.33, 5.18], [1.36, 3.32, 5.83], [9.19, 1.18, 9.44], [9.45, 5.25, 9.86], [7.13, 8.37, 5.98], [6.14, 7.05, 1.31], [2.68, 3.31, 3.27], [7.0, 3.29, 0.25], [1.73, 4.87, 9.3], [7.0, 6.78, 8.34], [4.14, 3.92, 8.77], [4.93, 10.5, 5.65], [1.71, 5.5, 6.98], [1.47, 2.27, 8.57], [1.68, 7.73, 8.15], [9.53, 3.17, 8.08], [4.37, 8.09, 10.15], [2.07, 1.63, 1.37], [0.79, 1.5, 3.62], [9.82, 9.61, 5.4], [0.19, 4.85, 3.33], [9.89, 5.5, 7.03], [7.19, 5.06, 6.51], [8.35, 7.99, 0.08], [7.96, 8.49, 3.03], [4.02, 5.86, 2.18], [4.41, 2.46, 4.54], [5.59, 0.78, 2.8], [2.5, 7.06, 0.61], [9.29, 2.57, 3.05], [4.89, 1.04, 8.64], [4.2, 3.59, 0.57], [8.56, 6.62, 4.66], [9.57, 1.52, 6.1], [7.0, 1.14, 6.61], [5.54, 5.58, 10.12], [10.53, 9.96, 3.04], [7.74, 0.3, 3.96], [2.67, 8.23, 3.01]], "Zr": [[8.35, 4.24, 3.67], [0.65, 3.11, 2.18], [1.78, 6.23, 2.62], [0.39, 5.12, 5.39], [6.1, 4.95, 1.35], [8.04, 3.07, 6.69], [1.52, 10.55, 2.05], [0.53, 9.02, 6.75]]}}, "density": {"method": "The volume that VASP's r²SCAN+rVV10 gave after the learned potential's quench.", "known_error": "It was 4% from the measured density (root mean square) in 45 oxide glasses and dense films.", "g_per_cm3": 8.73}, "thermal_conductivity": {"method": "Calculated by the harmonic theory of Allen and Feldman, in r²SCAN+rVV10 without spin, by our plane-wave PAW DFT code. That relaxed the cell's atoms again at its volume, to 0.003 eV/Å, and found its force constants by perturbation theory, at 500 eV and Γ. They were interpolated to 4×4×4 wavevectors, with the long-ranged forces of the Born charges. A mode's diffusivity sums its couplings to the others by the heat flux, and we gave that sum's delta function a Gaussian's standard deviation of 1.1 meV, which is four spacings of the lower half of the modes. The modes have Bose–Einstein statistics, and the structure is frozen at every temperature. Anharmonicity, the long free paths of sound waves, any electrons' heat and a film's interfaces are left out.", "known_error": "It usually reads low, and it failed its check on films. For about 55 bulk oxide glasses at room temperature, it gave a median 0.8 of the measured value, and 0.65 to 1.1 for eight in ten. About a quarter of those were measured as diffusivities, which we multiplied by our own heat capacities. For 19 oxide and nitride films the median was 0.8 too, but that range was 0.5 to 1.6, and it predicted the changes between one laboratory's films no better than assuming none. In–Zn and In–Ga–Zn oxides read 0.45 to 0.75, and no oxide of Hf or Zr could be checked. Other temperatures are nearly unchecked, and the cold values can be much lower still, as Si₃N₄'s was at 100 K.", "at_300_k_w_per_m_k": 0.895, "along_x_y_and_z_at_300_k_w_per_m_k": [0.895, 0.874, 0.916], "by_temperature_w_per_m_k": {"100 K": 0.422, "150 K": 0.595, "200 K": 0.728, "250 K": 0.825, "300 K": 0.895, "400 K": 0.983, "500 K": 1.03, "600 K": 1.06}}, "dielectric_response": {"method": "Perturbation theory in r²SCAN+rVV10 by our DFT code, on a shifted 2×2×2 mesh, with the ions' part from the harmonic modes at Γ. One soft mode can dominate that part in a cell.", "known_error": "These weren't themselves checked against measurements. In 356 oxide cells both constants were a median 2% above those of a method in VASP, whose static constant erred by about 25% against measured oxides. That one was 1.6 to 1.8 times too high for five of nine films with much La or Zr, and only 0.4 to 0.6 of the four highest measured constants, those of Nb₂O₅, SrTa₂O₆, LaLuO₃ and a bismuth borate.", "electronic_dielectric_constant": 4.56, "static_dielectric_constant": 20.6, "mean_born_charges_e": {"Hf": 4.99, "O": -2.52, "Zr": 5.16}}, "notes_on_the_results": {"remarks": ["1 of the 6 melts showed Bragg peaks at first, and ended amorphous only when cooled again, faster."]}, "run_times": ["r²SCAN+rVV10 relaxation, perturbation theory with a field and Allen–Feldman sums in our DFT code (102 atoms): 748 s on 16 vCPUs (AMD EPYC)."]}